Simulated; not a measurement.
{"formula": "InGeMoO6", "space_group": "P4_2nm", "property": "piezoelectric response", "method": {"name": "r²SCAN+U (U = 2.7 eV on Mo), from the Berry phases and stresses of strained cells, the Born charges and the vibrations at Γ, at 0 K, with those charges from Berry phases, and with the electronic permittivity in HSE06, in its magnetic order", "program": "dft", "known_error": "In our tests of r²SCAN on three crystals like wurtzite, d₃₃ was 2 to 20% from the measured one, and a soft crystal's coefficients, or those whose electrons' and atoms' parts largely cancel, can be much further off; none of those tests was on a magnet."}, "notes": ["Perturbation theory here doesn't take r²SCAN with spin, so the electronic permittivity, on which k² and g rest in part, is HSE06's. In our tests HSE06's electronic permittivity was 5% below the measured one in MnO, and 7 to 25% below PBEsol+U's in four oxides.", "The coefficients are the independent ones of one domain, in Voigt's notation, with x along a and y in the plane of a and b. e is for a held strain, and d for a free crystal. Both change sign in the inverted crystal.", "The remaining notes are on the crystal's structure and ground state.", "The gap in r²SCAN+U may be too narrow, but a U on Mo or W can also open a gap in a crystal that is really a metal.", "r²SCAN+U can choose the wrong magnetic order, or give one to a crystal that really has none.", "A U can give moments to a compound with one d electron that really has none, as it does the metal SrVO₃, and VO₂, whose ions really pair."], "structure": {"cell": {"a": 4.61, "c": 9.335}, "sites": [["In", "2a", 0, 0, 0], ["Ge", "2a", 0, 0, 0.3349], ["Mo", "2a", 0, 0, 0.666], ["O", "4c", 0.1802, 0.1802, 0.4969], ["O", "4c", 0.2055, 0.2055, 0.1849], ["O", "4c", 0.213, 0.213, 0.8251]], "relaxed_in": "r²SCAN+U (U = 2.7 eV on Mo)", "starting_structure": "a calculated one from the Alexandria database"}, "values": {"largest_longitudinal_e_C_per_m2": 0.51, "largest_longitudinal_d_pC_per_N": 2.6, "largest_shear_d_pC_per_N": 7.1, "size_of_hydrostatic_d_pC_per_N": 0.6, "largest_longitudinal_g_mV_m_per_N": 9.8, "largest_thickness_coupling_k2_percent": 0.4, "largest_shear_thickness_coupling_k2_percent": 1.5, "largest_clamped_film_e31f_C_per_m2": 0.99, "largest_harvesting_figure_GPa": 3.5, "e_C_per_m2": {"e15": 0.72, "e31": -0.03, "e33": -0.51}, "d_pC_per_N": {"d15": 7.1, "d31": 0.5, "d33": -1.6}, "elastic_constants_GPa": {"C11": 307, "C12": 195, "C13": 167, "C33": 429, "C44": 102, "C66": 206}}, "ground_state": {"method": "r²SCAN+U", "program": "dft", "energy_above_hull_meV_per_atom": 43, "magnetic_order": "antiferromagnetic"}, "notes_on_the_results": {"notes": ["The longitudinal e is largest in size along c, at −0.51 C/m². Of that, +0.07 comes from the electrons with the atoms held, and −0.58 from the atoms' shifts, to which the vibration at 391 cm⁻¹ (69% O and 22% Mo, by kinetic energy) gives −0.46.", "A plate's most nearly longitudinal thickness vibration has a coupling k² of up to 0.4%, with the plate's normal along c. Along it, the static permittivity with the cell held is 17.8, and the stiffness against stretching is 429 GPa. A shear thickness vibration's k² is up to 1.5%, with the normal along any direction normal to c. Its motion is along (x, y, z) = (0.00, 0.00, 1.00) if the normal lies along x, with an e of 0.72 C/m² in size and a stiffness at zero field of 102 GPa. The static permittivity along that normal is 37.7.", "In a film that its substrate holds in the plane, the transverse coefficient e₃₁,f, which is the charge on its faces for a stretch in the plane, is up to 0.99 C/m² in size, with the film's normal along any direction 58° from c. With that normal, e₃₁,f is −0.99 C/m² for a stretch along (x, y, z) = (−0.52, 0.00, 0.85) if the normal lies between x and z, against −0.23 for one across that. Of the −0.99, +0.06 comes from the electrons with the atoms held, and −1.05 from the atoms' shifts, to which the vibration at 177 cm⁻¹ (58% O and 34% In, by kinetic energy) gives −0.74. The harvesting figure e₃₁,f²/ε is up to 3.5 GPa, with the normal along (x, y, z) = (0.58, 0.58, 0.58), where e₃₁,f is 0.98 C/m² in size and the film's relative permittivity is 31.1.", "In size, the largest longitudinal d is 2.6 pC/N, along any direction 58° from c. The largest voltage coefficient g of a plate with electrodes on its faces, which is d over the free crystal's permittivity, both along its normal, is 9.8 mV m/N, along c. The largest shear coefficient of any cut is 7.1 pC/N in size, with the field along any direction normal to c, and the shear in a plane that contains the field. The hydrostatic coefficient, which is the polarisation that an equal pressure on all sides gives, is 0.6 pC/N in size. For a field along the polar axis, in whichever sense gives the larger result, the least of the three principal strain coefficients is −0.5 pC/N. That is no further from zero than its error of 0.8 pC/N, so its sign isn't settled.", "For comparison, the crystal was relaxed again and calculated wholly in PBEsol, with a U of 4.38 eV on Mo. Its volume there is 0.2% larger. Its gap on the k-mesh is then 1.96 eV. That gives a largest longitudinal e of 0.47 C/m² and d of 2.4 pC/N. That relaxation, and any run in PBEsol with phonons or Berry phases, count in this record's times, but not in its values."]}, "run_times": {"this_property": ["r²SCAN+U finite-difference Γ-point phonons with their ground state (18 atoms, 64 k-points, spin-polarised): 5.4 min on 16 vCPUs (Intel Xeon).", "r²SCAN+U single point with Berry-phase polarisation, 24 runs (18 atoms, spin-polarised): from 9 s to 67 s (both of those: 147 k-points) on 16 vCPUs, summing to 10 min.", "r²SCAN+U single point with Berry-phase polarisation, 3 runs (18 atoms, 108 k-points, spin-polarised): 51 to 65 s each on 4 vCPUs (Intel Xeon), summing to 2.9 min.", "HSE06 single point (18 atoms, 32 k-points, spin-polarised): 3.0 min on 16 vCPUs (Intel Xeon).", "HSE06 DFPT permittivity and Born charges with their ground state (18 atoms, 32 k-points, further k-points of its own for the field's response, spin-polarised): 7.5 min on 32 vCPUs (Intel Xeon).", "PBEsol+U single point, 5 runs (18 atoms, spin-polarised): from 14 s (32 k-points, light settings) to 41 s (192 k-points) on 4 vCPUs (Intel Xeon), summing to 1.9 min.", "PBEsol+U search for the lowest filling of the orbitals, 2 runs (18 atoms, 16 k-points, spin-polarised, light settings): 12 to 79 s each on 4 vCPUs (Intel Xeon).", "PBEsol+U relaxation (18 atoms, 75 k-points, spin-polarised, 6 steps): 38 s on 16 vCPUs (Intel Xeon).", "PBEsol+U single point with band energies, 3 runs (18 atoms, 192 k-points, spin-polarised): from 25 s (bands at 53 k-points) to 34 s (bands at 90 k-points) on 16 vCPUs (Intel Xeon), summing to 90 s.", "PBEsol+U DFPT Γ-point phonons, permittivity and Born charges with their ground state (18 atoms, 64 k-points, further k-points of its own for the field's response, spin-polarised): 2.5 min on 16 vCPUs (Intel Xeon).", "PBEsol+U single point with Berry-phase polarisation, 3 runs (18 atoms, 196 k-points, spin-polarised): 58 to 62 s each on 4 vCPUs (Intel Xeon), summing to 3.0 min.", "PBEsol+U single point with Berry-phase polarisation, 2 runs (18 atoms, 196 k-points, spin-polarised): 19 to 56 s each on 16 vCPUs.", "Together these used 11 vCPU-hours."]}}